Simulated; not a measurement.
{"material": "I4/mcm Mo₅Si₃(100) on Pnma NiSi(001)", "family": "joints between two conductors", "design": {"substrate": "NiSi", "film": "Mo5Si3", "fit": 1}, "method": "One abrupt interface between two stoichiometric slabs in vacuum, at 0 K, with the film strained to the substrate. Indices are on the axes of each space group's standard setting. Each crystal was relaxed beforehand in r²SCAN+rVV10 in VASP. The learned potential PET-MAD ranked its faces and endings, and with D3 chose the arrangement, and but for magnetic metals and some other magnets set the film's thinning and inner displacements and each slab's far face, which DFT holds as they are. r²SCAN+rVV10 in our DFT code (PAW, 480 eV, dipole correction) relaxed up to 6 Å on each side of the interface, and the same atoms of each slab alone, for up to three pairs of endings. The values are those of the pair with the highest work of separation less the cost of its two cuts, which is the potential's less what the bare slabs gain in DFT.", "check_against_measurements": {"summary": "The works were compared with published values for 30 pairs. The 6 pairs of solid elements, whose values rest on estimated surface energies, were 0.27 J/m² off (root mean square), but the 24 of a metal on a carbide, nitride or boride, mostly measured as liquid drops and then raised by 28% (the median by which the solid metals' calculated surface energies exceed their liquids' measured surface tensions), were 1.3 J/m² too high on average, and their differences hardly beat predicting none (1.15 against 1.26 J/m²). The work functions of 41 faces, nearly all of elements, were 0.31 eV off, and 0.11 eV too low on average. Works between other compounds, and the distance, are unchecked. About a fifth of the library was added after this comparison: most of its magnets, ordered alloys and semimetals, every crystal of over 24 atoms, and those with Pr, Nd or a noble gas.", "properties": {"work of separation": {"bar": "missed, with an error in a change of 1.18 J/m², against a bar of 0.45 and 1.44 for predicting no change", "least_change_taken_as_resolved": "1.45 J/m²"}, "contact potential": {"bar": "missed, with an error in a change of 0.41 eV, against a bar of 0.30 and 0.82 for predicting no change", "least_change_taken_as_resolved": "0.45 eV"}}}, "warnings": ["Nothing tests how far the two crystals would react in time, or whether this interface could be grown. Other faces, endings or oxygen contents can give very different values."], "substrate": {"formula": "NiSi", "space_group": "Pnma", "lattice_lengths_A": [5.109, 3.329, 5.567], "face": "(001)", "cells_in_the_ending": 1, "outer_planes_before_relaxing": "Si, Ni at 0.6 Å, Ni at 1.3 Å, Si at 1.9 Å", "on_the_relaxed_bare_face": "each element's outermost atom lies at a depth of 0.0 Å for Si and 0.7 Å for Ni", "bare_work_function_eV": 4.54}, "film": {"formula": "Mo5Si3", "space_group": "I4/mcm", "lattice_lengths_A": [9.634, 9.634, 4.892], "face": "(100)", "cells_in_the_ending": 1, "outer_planes_before_relaxing": "Mo₂, Mo₂Si₂ at 0.7 Å, Mo₂ at 1.5 Å, Si₂ at 2.4 Å", "on_the_relaxed_bare_face": "each element's outermost atom lies at a depth of 0.0 Å for Mo and 0.1 Å for Si", "note": "The lattice lengths are the unstrained crystal's, and the bare levels the strained film's.", "bare_work_function_eV": 4.37}, "fit": "1 cell of Mo₅Si₃(100) on 3 of NiSi(001), with [001] along [100], in 51.0 Å² and 108 atoms; the film is strained by +4.4% and +3.6% in the plane and −2.2% along its normal", "values": {"work_of_separation_J_per_m2": 4.11, "shortest_distance_across_A": 2.42, "contact_potential_eV": -0.17}, "standard_errors": {}, "definitions": {"work_of_separation_J_per_m2": "The energy to part the interface into two relaxed slabs, with the film still strained.", "shortest_distance_across_A": "The shortest distance between an atom of the substrate and one of the film.", "contact_potential_eV": "The film's work function less the substrate's, on the bare faces that join."}, "search": ["the learned potential PET-MAD, with D3's dispersion, relaxed 30 placings of 3 pairs of endings, and has a work of separation of 4.40 J/m² for this one", "NiSi ends, before relaxing and in one cell of its face, in Si, Ni at 0.6 Å, Ni at 1.3 Å, Si at 1.9 Å", "Mo₅Si₃ ends, before relaxing and in one cell of its face, in Mo₂, Mo₂Si₂ at 0.7 Å, Mo₂ at 1.5 Å, Si₂ at 2.4 Å"], "other_endings": ["in the same DFT with Mo₅Si₃ ending in Si₂, Mo₂ at 0.5 Å, Mo₂ at 1.0 Å, Si₂ at 1.6 Å, which ranks 0.49 J/m² behind: contact potential +0.03 eV and work of separation 3.60 J/m², with a bare work function of 4.57 eV for Mo₅Si₃ and Si–Ni nearest across (its joined cell's furthest atom, of Si, moved 1.02 Å)", "in the same DFT with Mo₅Si₃ ending in Mo₂, Si₂ at 1.0 Å, Mo₂ at 1.9 Å, Mo₂Si₂ at 2.7 Å, which ranks 0.93 J/m² behind: contact potential −0.46 eV and work of separation 2.95 J/m², with a bare work function of 4.08 eV for Mo₅Si₃ and Si–Ni nearest across (its joined cell's furthest atom, of Si, moved 0.76 Å)"], "bonding": "shortest distance across 2.42 Å (Mo–Si, the film's atom first); contacts within 1.17 times their covalent radii and 0.7 Å of both atoms' shortest: Mo–Si 19.6 per nm² at 2.42–3.03 Å, Si–Ni 2.0 per nm² at 2.51 Å, Mo–Ni 19.6 per nm² at 2.56–3.25 Å", "structure": {"cell_A": [[0.0, 5.109, 0.0], [-9.986, 0.0, 0.0], [0.0, 0.0, 40.32]], "symbols": "Si Ni Ni Si Si Ni Ni Si Si Ni Ni Si Si Ni Ni Si Si Ni Ni Si Si Ni Ni Si Si Ni Ni Si Si Ni Ni Si Si Ni Ni Si Si Ni Ni Si Si Ni Ni Si Si Ni Ni Si Si Ni Ni Si Si Ni Ni Si Si Ni Ni Si Si Si Mo Mo Mo Mo Si Si Mo Mo Mo Mo Si Si Mo Mo Si Si Mo Mo Mo Mo Si Si Mo Mo Mo Mo Si Si Mo Mo Si Si Mo Mo Mo Mo Si Si Mo Mo Mo Mo Si Si Mo Mo", "substrate_atoms": 60, "positions_from_the_learned_potential_A": [[-4.16, 0.94, 6.65], [-5.83, 2.42, 7.07], [-5.82, 5.02, 7.73], [-4.16, 3.46, 8.21], [-5.82, 1.61, 9.23], [-4.16, 0.02, 9.78], [-4.16, 2.6, 10.44], [-5.82, 4.19, 11.04], [-4.16, 0.91, 11.95], [-5.82, 2.51, 12.54], [-5.82, 5.07, 13.22], [-4.16, 3.47, 13.81], [-5.83, 1.64, 14.7], [-4.18, 0.03, 15.32], [-4.2, 2.57, 15.97], [-5.81, 4.18, 16.65], [-4.17, 0.82, 17.51], [-5.62, 2.49, 18.19], [-5.86, 0.02, 18.79], [-4.25, 3.63, 19.6], [-0.83, 0.94, 6.65], [-2.5, 2.42, 7.07], [-2.5, 5.02, 7.73], [-0.83, 3.46, 8.21], [-2.5, 1.61, 9.23], [-0.83, 0.02, 9.78], [-0.83, 2.6, 10.44], [-2.5, 4.19, 11.04], [-0.83, 0.91, 11.95], [-2.5, 2.51, 12.54], [-2.5, 5.07, 13.22], [-0.83, 3.47, 13.81], [-2.51, 1.64, 14.74], [-0.84, 0.05, 15.32], [-0.85, 2.6, 15.99], [-2.53, 4.14, 16.56], [-0.83, 0.96, 17.54], [-2.8, 2.48, 18.11], [-2.41, 4.99, 18.69], [-0.93, 3.35, 18.9], [-7.49, 0.94, 6.65], [-9.15, 2.42, 7.07], [-9.15, 5.02, 7.73], [-7.49, 3.46, 8.21], [-9.15, 1.61, 9.23], [-7.49, 0.02, 9.78], [-7.49, 2.6, 10.44], [-9.15, 4.19, 11.04], [-7.49, 0.91, 11.95], [-9.15, 2.51, 12.54], [-9.15, 5.07, 13.22], [-7.49, 3.47, 13.81], [-9.14, 1.63, 14.75], [-7.46, 0.04, 15.33], [-7.44, 2.6, 15.99], [-9.13, 4.23, 16.56], [-7.45, 0.97, 17.54], [-9.1, 2.51, 17.97], [-9.14, 5.09, 18.75], [-7.4, 3.49, 19.12], [-9.9, 0.8, 33.66], [-3.08, 3.4, 33.67], [-7.39, 0.79, 32.95], [-5.59, 3.33, 32.95], [-0.78, 3.38, 32.58], [-2.22, 0.82, 32.58], [-8.15, 3.35, 32.28], [-4.83, 0.79, 32.28], [-3.77, 3.36, 31.25], [-9.21, 0.81, 31.25], [-6.49, 2.08, 30.59], [-6.49, 4.63, 30.59], [-1.5, 2.09, 30.53], [-1.5, 4.65, 30.53], [-9.19, 3.36, 29.88], [-3.8, 0.8, 29.88], [-4.84, 3.37, 28.98], [-8.14, 0.8, 28.98], [-2.28, 3.37, 28.45], [-0.71, 0.81, 28.45], [-5.71, 0.81, 27.99], [-7.27, 3.36, 28.0], [-3.16, 0.85, 27.44], [-9.82, 3.31, 27.45], [-8.73, 0.81, 26.57], [-4.25, 3.36, 26.57], [-1.5, 4.64, 25.88], [-1.49, 2.09, 25.85], [-6.49, 4.64, 25.87], [-6.49, 2.09, 25.87], [-4.25, 0.81, 25.19], [-8.74, 3.37, 25.18], [-9.84, 0.79, 24.26], [-3.13, 3.37, 24.34], [-7.29, 0.81, 23.74], [-5.68, 3.36, 23.77], [-0.73, 3.39, 23.25], [-2.29, 0.81, 23.27], [-8.1, 3.27, 22.81], [-4.82, 0.87, 22.78], [-3.72, 3.45, 21.98], [-9.23, 0.76, 21.85], [-6.42, 2.11, 21.11], [-6.47, 4.63, 21.28], [-1.55, 2.11, 21.15], [-1.56, 4.75, 21.03], [-9.31, 3.27, 20.71], [-3.85, 1.03, 20.47]], "relaxed_positions_A": [[-4.16, 0.94, 6.65], [-5.83, 2.42, 7.07], [-5.82, 5.02, 7.73], [-4.16, 3.46, 8.21], [-5.82, 1.61, 9.23], [-4.16, 0.02, 9.78], [-4.16, 2.6, 10.44], [-5.82, 4.19, 11.04], [-4.16, 0.91, 11.95], [-5.82, 2.51, 12.54], [-5.82, 5.07, 13.22], [-4.16, 3.47, 13.81], [-5.82, 1.64, 14.73], [-4.16, 0.03, 15.33], [-4.18, 2.57, 15.98], [-5.81, 4.18, 16.65], [-4.17, 0.81, 17.55], [-5.6, 2.5, 18.18], [-5.87, 0.0, 18.79], [-4.29, 3.63, 19.66], [-0.83, 0.94, 6.65], [-2.5, 2.42, 7.07], [-2.5, 5.02, 7.73], [-0.83, 3.46, 8.21], [-2.5, 1.61, 9.23], [-0.83, 0.02, 9.78], [-0.83, 2.6, 10.44], [-2.5, 4.19, 11.04], [-0.83, 0.91, 11.95], [-2.5, 2.51, 12.54], [-2.5, 5.07, 13.22], [-0.83, 3.47, 13.81], [-2.5, 1.63, 14.74], [-0.83, 0.04, 15.35], [-0.86, 2.59, 16.01], [-2.52, 4.15, 16.61], [-0.81, 0.95, 17.59], [-2.81, 2.49, 18.15], [-2.43, 5.01, 18.74], [-0.94, 3.39, 18.95], [-7.49, 0.94, 6.65], [-9.15, 2.42, 7.07], [-9.15, 5.02, 7.73], [-7.49, 3.46, 8.21], [-9.15, 1.61, 9.23], [-7.49, 0.02, 9.78], [-7.49, 2.6, 10.44], [-9.15, 4.19, 11.04], [-7.49, 0.91, 11.95], [-9.15, 2.51, 12.54], [-9.15, 5.07, 13.22], [-7.49, 3.47, 13.81], [-9.15, 1.64, 14.77], [-7.47, 0.04, 15.33], [-7.45, 2.61, 16.0], [-9.13, 4.22, 16.6], [-7.44, 1.0, 17.57], [-9.12, 2.52, 18.01], [-9.06, 5.08, 18.78], [-7.39, 3.43, 19.18], [-9.9, 0.83, 33.7], [-3.08, 3.43, 33.7], [-7.39, 0.81, 32.99], [-5.59, 3.35, 32.99], [-0.78, 3.4, 32.62], [-2.22, 0.85, 32.62], [-8.15, 3.37, 32.32], [-4.83, 0.81, 32.32], [-3.77, 3.38, 31.29], [-9.21, 0.84, 31.28], [-6.49, 2.11, 30.63], [-6.49, 4.66, 30.63], [-1.5, 2.12, 30.56], [-1.5, 4.67, 30.57], [-9.19, 3.39, 29.92], [-3.8, 0.83, 29.92], [-4.84, 3.39, 29.01], [-8.14, 0.82, 29.01], [-2.28, 3.39, 28.49], [-0.71, 0.83, 28.49], [-5.71, 0.83, 28.03], [-7.27, 3.39, 28.03], [-3.16, 0.88, 27.48], [-9.82, 3.34, 27.48], [-8.73, 0.83, 26.61], [-4.25, 3.39, 26.61], [-1.5, 4.67, 25.92], [-1.49, 2.11, 25.89], [-6.49, 4.67, 25.9], [-6.49, 2.11, 25.91], [-4.27, 0.83, 25.23], [-8.72, 3.38, 25.24], [-9.84, 0.81, 24.3], [-3.13, 3.4, 24.39], [-7.27, 0.85, 23.8], [-5.7, 3.39, 23.82], [-0.76, 3.4, 23.29], [-2.28, 0.83, 23.31], [-8.12, 3.31, 22.86], [-4.83, 0.84, 22.81], [-3.74, 3.45, 22.03], [-9.25, 0.76, 21.88], [-6.43, 2.11, 21.17], [-6.54, 4.69, 21.29], [-1.56, 2.1, 21.17], [-1.55, 4.75, 21.08], [-9.32, 3.26, 20.74], [-3.88, 1.03, 20.52]], "largest_force_eV_per_A": 0.025}, "run_times": ["structure search with the learned potential PET-MAD and D3 (108 atoms): 216 s on 16 vCPUs (AMD EPYC).", "r²SCAN+rVV10 relaxation of a slab in our DFT code, 7 runs (48 to 108 atoms): 72 to 318 s each on 16 vCPUs (AMD EPYC).", "r²SCAN+rVV10 single point of a slab in our DFT code, 7 runs (48 to 108 atoms): 42 to 300 s each on 16 vCPUs (AMD EPYC)."]}